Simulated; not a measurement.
{"formula": "MnC4N6", "space_group": "P4_2/mnm", "property": "altermagnetism and spin splitting", "method": {"name": "r²SCAN", "program": "dft", "known_error": "Its classing of a given order agreed with a second analysis for all 137 antiferromagnets in our tests, and r²SCAN overstated the largest splitting by 40% in the one metal that we set against photoemission (Yang et al., arXiv:2405.12575)."}, "notes": ["In the calculated order, spins are opposed in all of the Mn–Mn pairs at 6.20 Å and in none at 6.95 Å. The real crystal's pattern can be another.", "A mean splitting is over a k-mesh with points where symmetry allows no splitting, which in our tests made it typically 5% too low, and can hide most of a small one.", "The remaining notes are on the crystal's structure and ground state.", "r²SCAN can choose the wrong magnetic order, or give one to a crystal that really has none."], "caution": "The crystal's structure or ground state is in some doubt; see the notes after the results.", "structure": {"cell": {"a": 6.953, "c": 7.541}, "sites": [["Mn", "2a", 0, 0, 0], ["C", "8j", 0.302, 0.302, 0.1504], ["N", "4f", 0.2372, 0.2372, 0], ["N", "8j", 0.3494, 0.3494, 0.2918]], "relaxed_in": "r²SCAN", "starting_structure": "a calculated one from the Materials Cloud three-dimensional crystals database, as copied in the data set Massive Atomic Diversity"}, "values": {"is_altermagnet": true, "largest_spin_moment_within_a_sphere_μB": 4.17, "wave_type": "d", "mean_splitting_in_the_top_1_eV_of_filled_states_eV": 0.023, "mean_splitting_in_the_bottom_1_eV_of_empty_states_eV": 0.027, "largest_splitting_in_those_filled_states_eV": 0.132, "is_clearly_below_other_sorts_of_order": true, "best_other_order_less_best_altermagnet_meV_per_magnetic_atom": 5.2}, "measured": ["Measured on Mn(C2N3)2 (Pnnm): ordered moment 4.61 μB (for Mn, neutron powder diffraction)."], "ground_state": {"method": "r²SCAN", "program": "dft", "energy_above_hull_meV_per_atom": 301, "magnetic_order": "antiferromagnetic"}, "notes_on_the_results": {"notes": ["It is an altermagnet, of d-wave type. No translation or inversion takes one spin's atoms to the other's, but a fourfold screw rotation does. So the two spins' bands are split, with a sign that changes across two surfaces through Γ. Of the orders that were searched, the best that isn't an altermagnet lies 5.2 meV per Mn higher. That compares the best order of each sort on the structure and k-points of the search's rougher runs, and so leaves out what each gains by relaxing. An order that alternates from cell to cell is no altermagnet. For each of the 5 distinct ways to double the cell, the one that is most like this order was also run, with no atom moved from this order's own relaxed structure. The lowest of those, which alternates across the (101) planes, lies 5.2 meV per Mn higher. The energy that is given for the best other order counts the lowest of the doubled cells too.", "The splittings leave out spin–orbit coupling, and are between each band and the same band of the other spin at its k-point. The largest splitting found in the top 1 eV of the filled states is 0.13 eV, between −0.68 and −0.55 eV from the valence top, at a point near k = (0.2, 0.2, 0). Bands are paired in order of energy, which understates a splitting where they cross. Here k is in the reciprocal axes of the conventional cell.", "The remaining notes are on the crystal's structure and ground state.", "Without a U, the gap in r²SCAN of a compound with moments on an open d shell can be several times too narrow."]}, "run_times": {"this_property": ["r²SCAN single point, 6 runs (spin-polarised): from 10 s (22 atoms, 64 k-points) to 30 s (44 atoms, 32 k-points) on 16 vCPUs (AMD EPYC), summing to 1.7 min."]}}